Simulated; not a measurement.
{"formula": "Ca3Pd4Si2", "space_group": "C2/m", "property": "electric field gradients and quadrupole couplings", "method": {"name": "r²SCAN", "program": "our DFT code", "known_error": "In our tests on 74 crystals, 83 quadrupole couplings of various elements lay typically 10% from the measured ones, and within 25% four times in five, though small ones can be far off."}, "notes": ["The gradients are for atoms at rest. Vzz is the tensor's principal value of largest size. A coupling is the size of eQVzz/h, for the isotope's tabulated quadrupole moment Q (Stone, IAEA, INDC(NDS)-0833, 2021). A site's number counts its element's sites in the structure's order."], "caution": "Some of these results are doubtful; see the notes after them.", "structure": {"cell": {"a": 10.476, "b": 4.181, "c": 8.507, "beta": 101.56}, "sites": [["Ca", "2a", 0, 0, 0], ["Ca", "4i", 0.3825, 0, 0.6151], ["Pd", "4i", 0.0977, 0, 0.6404], ["Pd", "4i", 0.278, 0, 0.9148], ["Si", "4i", 0.3158, 0, 0.2156]], "relaxed_in": "r²SCAN", "starting_structure": "a calculated one from the Alexandria database"}, "values": {"sites": {"Ca1": {"Vzz_1e21_V_per_m2": 3.27, "asymmetry": 0.84, "Vzz_axis": "at 76° to its shortest bond (to Pd)", "isotope": "43Ca", "quadrupole_coupling_size_MHz": 3.23, "highest_NQR_line_MHz": 0.64}, "Ca2": {"Vzz_1e21_V_per_m2": -2.79, "asymmetry": 0.65, "Vzz_axis": "at 24° to its shortest bond (to Pd)", "isotope": "43Ca", "quadrupole_coupling_size_MHz": 2.75, "highest_NQR_line_MHz": 0.563}, "Pd1": {"Vzz_1e21_V_per_m2": 14.0, "asymmetry": 0.89, "isotope": "105Pd", "quadrupole_coupling_size_MHz": 223, "highest_NQR_line_MHz": 60.1}, "Pd2": {"Vzz_1e21_V_per_m2": 9.95, "asymmetry": 0.16, "isotope": "105Pd", "quadrupole_coupling_size_MHz": 159, "highest_NQR_line_MHz": 47.4}, "Si": {"Vzz_1e21_V_per_m2": 3.43, "asymmetry": 0.11}}}, "ground_state": {"method": "r²SCAN", "program": "our DFT code", "energy_above_hull_meV_per_atom": 63, "magnetic_order": "none"}, "notes_on_the_results": {"notes": ["The gradient at Pd1 and Pd2 is what is left of large parts that cancel. In our repeats of gradients over 0.3 × 10²¹ V/m² that passed our other checks, our DFT code's and VASP's sizes differed by over a quarter at 3 of 36 sites of Pd and 12 of 55 of Pt.", "At Pd1, Pd2 and Si, a coarser mesh of k-points may change the gradient by up to a quarter, or by 0.04 × 10²¹ V/m² where it is small.", "Where the asymmetry is near 1, Vzz's sign and axis say little."]}, "run_times": {"this_property": ["Our DFT code, r²SCAN single point with electric field gradients, 2 runs (9 atoms): 18 s (1,176 k-points) and 32 s (2,430 k-points) on 16 vCPUs (AMD EPYC)."]}}